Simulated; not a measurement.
{"formula": "CsNaPtF6", "space_group": "P312", "property": "relaxed structure and formation energy", "method": {"name": "r²SCAN", "program": "our DFT code", "known_error": "On oxides and halides in our tests, it missed measured formation enthalpies by 0.07 eV per atom and volumes by 1% on average. Its competing phases and elements may have used any of our builds. Put on one zero, their energies agreed within 0.13 meV per atom in nine of ten, but about one magnetic run in fifty ended in another state."}, "notes": ["A learned potential took the relaxation's first steps, and DFT finished it. No distortion of lower symmetry was looked for, except any that an order of spins or orbitals brings, so the crystal may be unstable against one.", "The values with spin–orbit coupling rest on a further run, with no atom moved. All the others leave it out. In our tests on six compounds, our DFT code and VASP differed by 0.01 eV per atom on average in the coupling's effect on the formation energy.", "The hull is built from a list of measured and predicted phases of these elements, in the same method. Most of those were relaxed by a learned potential and then loosely by DFT, which in a few left the potential's cell as it was.", "In our tests the cohesive energies of 22 transition metals missed by 0.4 eV per atom on average, and a compound carries its elements' errors in proportion.", "The formation energy is relative to bcc Cs, bcc Na, fcc Pt and F₂ molecules.", "Our list of phases has no other structure of this formula, so none was compared.", "In our tests on compounds of Rh, Ir, Pd, Pt or Au with oxygen or a halogen, the gap in r²SCAN was typically 30 to 50% narrower than HSE06's, which may itself be too wide.", "With spin–orbit coupling a gap in r²SCAN is usually too narrow, so it needn't be nearer the real one than the gap without."], "structure": {"cell": {"a": 5.713, "c": 6.388}, "sites": [["Cs", "1a", 0, 0, 0], ["Na", "1d", "1/3", "2/3", 0.5], ["Pt", "1f", "2/3", "1/3", 0.5], ["F", "6l", 0.3915, 0.0474, 0.673]], "relaxed_in": "r²SCAN", "before_relaxation": {"source": "a calculated one from the Alexandria database", "space_group": "P312", "cell": {"a": 5.851, "c": 6.314}, "sites": [["Cs", "1a", 0, 0, 0], ["Na", "1d", "1/3", "2/3", 0.5], ["Pt", "1f", "2/3", "1/3", 0.5], ["F", "6l", 0.3938, 0.0487, 0.6771]]}}, "values": {"formation_energy_eV_per_atom": -2.327, "energy_above_hull_meV_per_atom": 28, "cohesive_energy_eV_per_atom": 3.74, "band_gap_eV": 3.39, "gap_is_direct": false, "least_direct_gap_eV": 3.42, "density_g_per_cm3": 4.28, "volume_Å3_per_atom": 20.06, "magnetic_order": "none", "formation_energy_with_spin_orbit_eV_per_atom": -2.344, "band_gap_with_spin_orbit_eV": 3.08, "least_direct_gap_with_spin_orbit_eV": 3.1, "dimensions_of_bonding": 3, "is_polar": false, "nearest_neighbours_Å": {"Pt–F": 1.95, "Na–F": 2.31, "Cs–F": 2.97}, "neighbours": {"Cs": "6 F at 2.97 Å", "Na": "6 F at 2.31 Å [NaF₆ octahedron, angles 71 to 99°]", "Pt": "6 F at 1.95 Å [PtF₆ octahedron]", "F": "1 Pt at 1.95 Å, 1 Na at 2.31 Å and 1 Cs at 2.97 Å"}, "shortest_distances_of_other_pairs_Å": {"Na–Pt": 3.3}, "lowest_mixture_of_other_formulas": [{"formula": "Cs2PtF6", "space_group": "Fm-3m", "share_of_atoms": 0.5, "formation_energy_eV_per_atom": -2.404, "structure_is_from": "the Materials Project"}, {"formula": "Na2PtF6", "space_group": "P321", "share_of_atoms": 0.5, "formation_energy_eV_per_atom": -2.306, "structure_is_from": "the Materials Project"}], "energy_above_that_mixture_meV_per_atom": 28}, "notes_on_the_results": {"notes": ["Through its 6 F, Na shares edges with 3 Pt. Through its 6 F, Pt shares edges with 3 Na. That count leaves out Cs.", "No moments survive from a start with parallel spins.", "The band gap is indirect, from M to a point near k = (0.66, −0.33, 0.02). The least direct gap lies at a point near k = (0.54, −0.25, 0.14). Here k is in the reciprocal axes of the conventional cell."]}, "run_times": {"relaxation_and_ground_state": ["The learned potential PET-MAD, first guess at the structure, which DFT may not use (9 atoms): 12 s on 4 vCPUs (AMD EPYC).", "Our DFT code, r²SCAN single point, 3 runs (9 atoms): from 8 s (48 k-points) to 22 s (294 k-points) on 4 vCPUs (Intel Xeon), summing to 51 s.", "Our DFT code, r²SCAN relaxation (9 atoms, 4×4×4 k-mesh, 5 steps): 15 s on 4 vCPUs (Intel Xeon).", "Our DFT code, r²SCAN single point with band energies, 3 runs (9 atoms, 4×4×4 k-mesh): from 18 s (bands at 21 k-points) to 21 s (bands at 68 k-points) on 4 vCPUs (Intel Xeon), summing to 59 s.", "Our DFT code, r²SCAN+SOC single point with band energies (9 atoms, 48 k-points, bands at 10 k-points): 25 s on 4 vCPUs (Intel Xeon).", "Our DFT code, r²SCAN+SOC single point with band energies (9 atoms, 48 k-points, with a search for the band edges over many further k-points): 14 s on 16 vCPUs (Intel Xeon).", "Together these used 15 vCPU-minutes."]}}